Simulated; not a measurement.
{"material": "amorphous SiO₂/largely crystalline HfO₂ with an oxide layer of 75% Tb and 25% Y", "family": "dipole layers between amorphous silica and largely crystalline hafnia", "design": {"dopant": "Tb", "codopant": "Y", "share": 25}, "added_cations_1e14_per_cm2": {"Tb": 5.44, "Y": 1.81}, "method": "Learned potentials made this structure. NEP89 quenched the two films, and PET-MAD relaxed them, and then, with every mass set to 25 u, melted the middle of the stack at 5000 K, held it at 3200 K for 4.5 ps, cooled it to 1400 K in 9 ps and then to 100 K, and relaxed it. r²SCAN in our DFT code at 500 eV (PAW, Γ point, dipole correction) then relaxed it for up to 12 steps, towards 0.12 eV/Å. Atoms tagged 0 stayed where the potentials put them, and those tagged 2 moved as one body. The undoped stacks' and crystalline oxides' values were calculated beforehand in our DFT code, with the same PAW files. A threshold shift is the vacuum step of a blank, which is the same stack with a layer of HfO₂, less this stack's. The learned potential is poor for open 4f shells, so it melted Y in place of Tb, and only the DFT relaxation tells the two apart. There Tb is trivalent, with its 4f electrons held in the core, so their levels are left out of the gap.", "check_against_measurements": "This method missed its check: for six elements, differences between mean shifts were 0.32 V off, where 0.25 was allowed and predicting no change gives 0.44. That supports a large change's direction, and not its size. The other quantities are unchecked. No measured shift was compared for Tb. Measured with Y alone, in other stacks: −0.14 V for 0.1 nm of its oxide, and −0.22 V for 0.7 nm (Zheng et al., IEEE Transactions on Electron Devices, 2022).", "limits": "There is no silicon channel, gate metal or fixed charge, and the layer was put at the interface by hand. The potentials have no explicit long-range electrostatics. PET-MAD's energies favour large dipoles more than r²SCAN's do, so it probably exaggerates differences between layers. The slab's free faces can set its gap. The melt's height is fixed by an assumed volume for each oxide, which the added thickness mostly repeats.", "note": "This is one small glass. Its step scatters from glass to glass by 0.6 to 1.2 V, depending on the layer, so only the mean of many is a prediction. A state's shares are as our DFT code divides it among the atoms, and another division would give other shares.", "caution": "Some of these results are doubtful; see the notes after them.", "zero_of_the_shifts": "The blank only adds HfO₂ to HfO₂, which should shift nothing, yet its vacuum step lies 0.26 ± 0.05 V from that of the stack with no layer, for an unknown cause. So the zero of these shifts is unsure by about that much, and those from the blank were mostly more negative than the measured ones.", "threshold_shift_of_all_cells_V": {"mean": -0.45, "standard_error": 0.07, "cells": 126, "mean_from_the_stack_with_no_layer": -0.193}, "r2SCAN": {"vacuum_step_hafnia_less_silica_eV": -0.178, "slab_gap_eV": 3.743, "highest_filled_state_shares": {"Si": 0.0, "O": 0.95, "Hf": 0.04, "Tb": 0.01, "Y": 0.01}, "lowest_empty_state_shares": {"Si": 0.12, "O": 0.63, "Hf": 0.09, "Tb": 0.11, "Y": 0.06}, "threshold_shift_V": -0.443, "largest_force_left_eV_per_angstrom": 0.059, "dopants": {"Tb": {"effective_coordination_number": 5.55, "oxygen_bond_angstrom": 2.274, "share_of_its_oxygens_on_Si": 0.48, "share_of_its_oxygens_on_Hf": 0.56}, "Y": {"effective_coordination_number": 4.67, "oxygen_bond_angstrom": 2.189, "share_of_its_oxygens_on_Si": 0.5, "share_of_its_oxygens_on_Hf": 0.5}}, "Si_O_Si_bridges": 41, "oxygens_on_one_Si": 14, "O_O_bonds": 0}, "structure_from_the_learned_potentials": {"cell_angstrom": [10.5, 10.5, 29.0], "elements": "Si O O Si Si O O O O Si O O O Si O Si O Si O O O O Si O Si Si Si Si O O Si O O O Si Si Si Si O O O O Si O O O Si O O O O O O O O Si O O O O O O O O O Si O Si O Si O Si O O O Hf O O Hf O Hf Hf Hf O O Hf Hf O Hf O O O Hf O Hf O O O O O Hf Hf O O Hf O Hf O O O O O O Hf Hf O O Hf O O O O O Hf O Hf O O O Hf O Hf O O O Hf Hf O O Hf O O O O Tb Y Tb O O O O Tb O O O O O O Y Tb O O Tb Tb", "tags": "01111010111010101101110001110011001101001000010100111111110111100010000121221121212121122221121111212221221111211112212212112222221221121211212111111111111111111111", "positions_angstrom": [[6.169, 8.598, 8.484], [7.645, 9.707, 11.348], [9.971, 3.132, 9.779], [8.478, 9.537, 9.996], [5.665, 3.748, 13.072], [3.147, 6.063, 6.725], [3.19, 1.735, 11.962], [7.966, 6.501, 5.982], [5.349, 8.161, 9.801], [7.15, 6.459, 12.207], [0.201, 5.068, 14.556], [3.481, 0.656, 8.145], [7.272, 0.269, 18.054], [1.668, 5.991, 7.415], [5.676, 7.059, 12.218], [1.436, 3.488, 6.116], [1.744, 9.54, 16.244], [5.462, 9.895, 14.796], [7.749, 8.847, 8.675], [10.367, 7.552, 15.561], [5.084, 1.163, 10.163], [2.318, 1.544, 14.378], [9.06, 3.06, 6.462], [9.16, 4.525, 7.106], [2.323, 1.757, 8.332], [0.051, 4.189, 10.896], [2.966, 0.688, 13.158], [2.123, 6.221, 10.46], [2.502, 4.258, 5.103], [5.231, 5.897, 5.325], [9.085, 6.836, 9.913], [6.918, 4.91, 12.748], [0.892, 1.212, 8.854], [1.892, 6.64, 8.895], [4.658, 7.507, 11.079], [10.121, 5.955, 15.777], [6.396, 6.218, 6.469], [2.25, 8.48, 12.475], [6.425, 4.864, 7.406], [9.197, 1.808, 7.495], [7.649, 6.551, 10.652], [5.918, 7.503, 7.324], [6.14, 3.351, 6.829], [2.119, 2.193, 6.78], [5.834, 2.175, 7.899], [3.086, 2.717, 9.518], [3.899, 4.96, 5.752], [1.94, 8.038, 14.038], [10.445, 3.09, 5.521], [4.702, 3.563, 6.08], [1.528, 7.381, 11.499], [1.912, 10.076, 12.553], [1.644, 4.702, 10.876], [10.18, 3.62, 12.334], [3.73, 6.248, 10.66], [4.12, 2.324, 10.777], [5.139, 3.358, 11.535], [9.094, 0.505, 9.705], [7.493, 2.953, 5.947], [7.03, 10.247, 14.492], [9.96, 5.659, 10.549], [9.586, 8.344, 10.344], [4.359, 0.05, 13.762], [9.209, 6.753, 8.313], [0.376, 6.528, 6.494], [5.028, 0.92, 8.563], [3.753, 8.55, 11.913], [9.854, 1.72, 8.977], [5.696, 10.062, 8.063], [9.309, 6.097, 6.864], [1.32, 4.409, 7.476], [0.869, 8.758, 15.116], [7.262, 10.02, 22.079], [9.074, 6.109, 19.828], [2.009, 2.285, 23.845], [5.513, 3.656, 22.37], [5.524, 6.099, 19.894], [5.467, 8.687, 20.168], [3.764, 6.24, 23.472], [1.75, 6.046, 19.491], [2.012, 3.655, 22.372], [5.318, 9.888, 18.38], [9.012, 8.906, 22.372], [3.578, 0.664, 18.108], [5.515, 5.095, 23.896], [7.246, 1.918, 19.745], [0.244, 7.245, 19.857], [7.261, 7.494, 21.888], [0.264, 6.242, 23.472], [0.26, 7.494, 21.888], [9.012, 7.536, 23.846], [1.919, 0.792, 19.944], [1.906, 9.826, 18.527], [5.514, 10.345, 23.895], [1.947, 4.676, 17.832], [5.462, 5.733, 16.294], [5.591, 3.042, 16.736], [10.474, 5.611, 17.337], [2.009, 7.535, 23.848], [0.297, 8.597, 18.389], [2.011, 8.906, 22.374], [7.264, 6.241, 23.472], [3.757, 7.494, 21.889], [5.245, 0.212, 16.217], [0.262, 0.992, 23.47], [0.262, 10.019, 22.082], [0.293, 2.032, 19.809], [3.749, 5.843, 18.192], [2.039, 8.588, 20.266], [7.798, 2.925, 18.055], [0.258, 2.243, 21.886], [1.819, 3.1, 16.233], [3.497, 8.571, 18.195], [9.019, 4.504, 18.547], [7.189, 7.244, 19.538], [9.012, 10.344, 23.896], [3.756, 2.243, 21.886], [5.438, 4.654, 18.076], [0.264, 4.77, 22.083], [2.013, 10.344, 23.896], [2.028, 3.297, 20.307], [5.51, 2.286, 23.841], [8.255, 8.131, 17.849], [3.807, 7.196, 19.766], [2.015, 5.093, 23.897], [3.763, 0.992, 23.471], [9.01, 2.286, 23.842], [3.763, 4.77, 22.082], [5.51, 7.536, 23.844], [9.013, 3.657, 22.37], [5.851, 7.999, 17.806], [7.263, 0.993, 23.469], [3.762, 10.019, 22.082], [9.025, 0.864, 19.971], [3.541, 3.346, 18.183], [5.512, 8.907, 22.371], [3.688, 2.086, 19.789], [7.258, 2.246, 21.885], [5.559, 3.352, 20.003], [9.084, 9.793, 18.599], [9.014, 5.095, 23.896], [8.906, 8.67, 20.266], [7.263, 4.772, 22.08], [9.17, 2.246, 15.29], [7.097, 7.105, 16.2], [3.88, 7.184, 16.365], [0.496, 1.285, 15.81], [4.32, 4.12, 13.88], [5.469, 0.844, 19.829], [0.286, 3.417, 18.374], [8.546, 5.529, 15.626], [2.191, 4.213, 14.374], [0.179, 0.628, 17.941], [8.076, 7.247, 13.269], [10.355, 9.879, 14.488], [8.98, 3.408, 20.271], [6.663, 2.786, 13.944], [5.316, 8.316, 15.037], [8.514, 9.363, 13.216], [8.758, 3.941, 13.941], [2.372, 5.639, 16.046], [7.292, 5.606, 18.145], [7.172, 1.746, 16.107], [3.795, 2.007, 16.358]]}, "structure_after_r2SCAN": {"cell_angstrom": [10.5, 10.5, 29.0], "elements": "Si O O Si Si O O O O Si O O O Si O Si O Si O O O O Si O Si Si Si Si O O Si O O O Si Si Si Si O O O O Si O O O Si O O O O O O O O Si O O O O O O O O O Si O Si O Si O Si O O O Hf O O Hf O Hf Hf Hf O O Hf Hf O Hf O O O Hf O Hf O O O O O Hf Hf O O Hf O Hf O O O O O O Hf Hf O O Hf O O O O O Hf O Hf O O O Hf O Hf O O O Hf Hf O O Hf O O O O Tb Y Tb O O O O Tb O O O O O O Y Tb O O Tb Tb", "tags": "01111010111010101101110001110011001101001000010100111111110111100010000121221121212121122221121111212221221111211112212212112222221221121211212111111111111111111111", "positions_angstrom": [[6.169, 8.598, 8.484], [7.508, 9.763, 11.232], [9.916, 3.127, 9.766], [8.46, 9.541, 9.983], [5.33, 3.845, 12.934], [3.147, 6.063, 6.725], [2.952, 1.803, 11.732], [7.966, 6.501, 5.982], [5.247, 8.172, 9.726], [6.955, 6.515, 12.121], [-0.206, 5.21, 14.265], [3.481, 0.656, 8.145], [6.774, 0.235, 17.752], [1.668, 5.991, 7.415], [5.563, 7.281, 12.164], [1.436, 3.488, 6.116], [1.316, 9.655, 15.997], [5.028, 9.868, 14.543], [7.749, 8.847, 8.675], [9.998, 7.642, 15.272], [5.015, 1.197, 10.154], [1.886, 1.581, 14.054], [9.06, 3.06, 6.462], [9.16, 4.525, 7.106], [2.323, 1.757, 8.332], [-0.011, 4.163, 10.894], [2.601, 0.74, 12.88], [2.08, 6.194, 10.444], [2.502, 4.258, 5.103], [5.231, 5.897, 5.325], [8.998, 6.812, 9.918], [6.6, 4.996, 12.637], [0.892, 1.212, 8.854], [1.892, 6.64, 8.895], [4.518, 7.592, 11.014], [9.753, 6.044, 15.531], [6.396, 6.218, 6.469], [2.018, 8.54, 12.288], [6.425, 4.864, 7.406], [9.197, 1.808, 7.495], [7.513, 6.563, 10.581], [5.918, 7.503, 7.324], [6.14, 3.351, 6.829], [2.119, 2.193, 6.78], [5.834, 2.175, 7.899], [3.07, 2.815, 9.373], [3.899, 4.96, 5.752], [1.688, 8.173, 13.862], [10.445, 3.09, 5.521], [4.702, 3.563, 6.08], [1.382, 7.32, 11.417], [1.606, 10.114, 12.208], [1.566, 4.692, 10.837], [10.237, 3.542, 12.34], [3.675, 6.244, 10.691], [4.01, 2.377, 10.665], [4.961, 3.466, 11.364], [9.124, 0.481, 9.69], [7.493, 2.953, 5.947], [6.599, 10.245, 14.282], [9.79, 5.594, 10.6], [9.5, 8.309, 10.39], [3.969, 0.109, 13.521], [9.209, 6.753, 8.313], [0.376, 6.528, 6.494], [5.028, 0.92, 8.563], [3.526, 8.631, 11.73], [9.854, 1.72, 8.977], [5.696, 10.062, 8.063], [9.309, 6.097, 6.864], [1.32, 4.409, 7.476], [0.517, 8.841, 14.86], [6.736, 9.97, 21.699], [8.585, 6.063, 19.461], [1.483, 2.234, 23.465], [4.987, 3.606, 21.99], [5.016, 6.062, 19.546], [4.953, 8.644, 19.812], [3.238, 6.19, 23.092], [1.307, 6.017, 19.191], [1.486, 3.604, 21.992], [4.813, 9.845, 18.056], [8.486, 8.856, 21.992], [3.071, 0.641, 17.784], [4.989, 5.044, 23.516], [6.747, 1.867, 19.382], [-0.244, 7.182, 19.469], [6.735, 7.444, 21.508], [-0.262, 6.191, 23.092], [-0.266, 7.443, 21.508], [8.486, 7.486, 23.465], [1.407, 0.771, 19.62], [1.418, 9.8, 18.222], [4.988, 10.294, 23.515], [1.484, 4.655, 17.484], [4.988, 5.681, 15.951], [5.118, 3.0, 16.43], [10.094, 5.726, 17.1], [1.484, 7.484, 23.467], [-0.197, 8.58, 18.039], [1.486, 8.855, 21.994], [6.738, 6.191, 23.092], [3.231, 7.443, 21.509], [4.776, 0.156, 15.956], [-0.263, 0.942, 23.09], [-0.264, 9.969, 21.702], [-0.229, 2.012, 19.429], [3.262, 5.813, 17.833], [1.529, 8.548, 19.901], [7.338, 2.887, 17.693], [-0.267, 2.193, 21.506], [1.36, 3.121, 15.883], [3.002, 8.535, 17.841], [8.532, 4.489, 18.16], [6.684, 7.202, 19.18], [8.486, 10.294, 23.516], [3.23, 2.193, 21.506], [4.934, 4.619, 17.763], [-0.262, 4.72, 21.703], [1.487, 10.293, 23.516], [1.5, 3.274, 19.904], [4.984, 2.236, 23.461], [7.778, 8.105, 17.466], [3.289, 7.147, 19.412], [1.489, 5.043, 23.517], [3.237, 0.942, 23.09], [8.484, 2.236, 23.461], [3.237, 4.719, 21.702], [4.984, 7.485, 23.464], [8.487, 3.607, 21.99], [5.369, 7.954, 17.47], [6.737, 0.942, 23.088], [3.236, 9.969, 21.702], [8.516, 0.822, 19.645], [3.054, 3.313, 17.823], [4.986, 8.857, 21.991], [3.173, 2.045, 19.426], [6.732, 2.195, 21.505], [5.059, 3.316, 19.627], [8.582, 9.755, 18.268], [8.488, 5.044, 23.516], [8.373, 8.612, 19.892], [6.738, 4.722, 21.7], [8.741, 2.229, 14.983], [6.634, 7.043, 15.864], [3.422, 7.136, 16.015], [0.07, 1.338, 15.578], [3.919, 4.176, 13.622], [4.958, 0.808, 19.493], [-0.226, 3.381, 17.939], [8.204, 5.468, 15.47], [1.708, 4.162, 13.962], [-0.33, 0.612, 17.65], [7.889, 7.225, 13.219], [10.048, 9.956, 14.17], [8.482, 3.382, 19.877], [6.299, 2.844, 13.762], [4.859, 8.292, 14.706], [8.179, 9.373, 13.159], [8.456, 3.954, 13.732], [1.908, 5.61, 15.692], [6.784, 5.571, 17.807], [6.727, 1.725, 15.82], [3.332, 1.973, 16.016]]}, "notes_on_the_results": {"known_limit": "Where our DFT code holds a lanthanide's 4f shell in the core, it uses pslibrary's PAW files with an added f projector. That projector was set by agreement with VASP, so a repeat in VASP isn't wholly independent. "}, "run_times": ["melt and quench of 2 cells with the learned potential PET-MAD, 64 runs (164 atoms): 2,499 to 4,549 s each on 4 vCPUs (AMD EPYC, Intel Xeon).", "r²SCAN relaxation in our DFT code, 127 runs (164 atoms): 147 to 1,082 s each on 16 vCPUs (AMD EPYC, Intel Xeon).", "HSE06 single point in our DFT code, 4 runs (164 atoms): 562 to 1,181 s each on 16 vCPUs (AMD EPYC, Intel Xeon)."]}